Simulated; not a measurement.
{"formula": "CuAlTe2", "space_group": "I-42d", "property": "large polarons", "method": {"name": "r²SCAN+rVV10, by Fröhlich's model and Feynman's solution of it, from the band masses, the Born charges and the vibrations at Γ, with the response to a field in r²SCAN", "program": "dft", "known_error": "In our tests on six simple semiconductors and halides, the electrons' coupling lay within 20% of the value that follows from measurements in five (listed by Devreese, arXiv:cond-mat/0004497) and was half of it in CuCl (whose measured phonon we took from memory), and holes, edges of d or f bands and compounds of Pb, Bi or Po weren't tested."}, "notes": ["Spin–orbit coupling is left out. Where an edge is made of the levels of Te, other than s levels, it can change that carrier's mass severalfold, and the other values change with the mass.", "Masses are in electron masses, at the polar phonons' energy from each band edge, and α is the Fröhlich coupling. The model leaves out short-range forces, which can trap a carrier whatever its α.", "Here k is in the reciprocal vectors of the cell that is given.", "The remaining notes are on the crystal's structure and ground state.", "r²SCAN+rVV10 puts Cu's and Ag's filled d levels too high, so such a compound's gap is typically 0.6 to 1.1 eV too narrow, and can close.", "With spin–orbit coupling a gap in r²SCAN+rVV10 is usually too narrow, so it needn't be nearer the real one than the gap without."], "values": {"electron_frohlich_coupling": null, "electron_polaron_binding_meV": null, "electron_polaron_mass_m_e": null, "hole_frohlich_coupling": 0.234, "hole_polaron_binding_meV": 8.5, "hole_polaron_mass_m_e": 0.54, "mean_longitudinal_polar_phonon_meV": 36}, "structure": {"cell": {"a": 6.015, "c": 11.953}, "sites": [["Cu", "4a", 0, 0, 0], ["Al", "4b", 0, 0, 0.5], ["Te", "8d", 0.2408, 0.25, 0.125]], "relaxed_in": "r²SCAN+rVV10", "starting_structure": "a calculated one from the Materials Project"}, "ground_state": {"method": "r²SCAN+rVV10", "program": "dft", "energy_above_hull_meV_per_atom": 0, "magnetic_order": "none"}, "notes_on_the_results": {"notes": ["ε∞ is 8.59 and ε₀ is 10.1, and 1/ε∞ − 1/ε₀, as a mean over directions, is 0.0172. The longitudinal polar modes that screen most lie between 22 and 41 meV.", "Electrons, at Γ: the conductivity mass is 0.28, and α uses ⟨√m⟩² = 0.23, over 2 bands. Summed over the polar modes, α is 0.16, and with a mean phonon of 36 meV the length √(ħ/2mω) is 21.4 Å. The polaron is bound by 5.9 meV, and its mass is 0.29. With the band's anisotropy, the coupling adds to the polaron's mass, to first order, as α = 0.19 would in a round band. By direction and band, the masses run from about 0.14 to 1.6 or more, so one mass stands for them only roughly. None of these numbers for the electrons counts as a value, since in r²SCAN+rVV10 another valley at a point near k = (0.12, 0, 1), or a flat stretch of the band, lies within 0.05 eV of their edge, and the model leaves that out.", "Holes, at Γ: the conductivity mass is 0.52, and α uses ⟨√m⟩² = 0.49. Summed over the polar modes, α is 0.23, and with a mean phonon of 36 meV the length √(ħ/2mω) is 14.6 Å. The polaron is bound by 8.5 meV, and its mass is 0.54. By direction and band, the masses run from about 0.17 to 0.78 or more, so one mass stands for them only roughly.", "Each band within 0.12 eV of an edge is calculated out to 0.4 Å⁻¹ from it, and interpolated smoothly between the calculated directions. The conductivity mass is from the carriers' mean squared speed in those bands, by Boltzmann's weights. Their kT is set to two fifths of the phonons' energy, so that a parabolic band's current would be carried at that energy.", "For the coupling and the range of masses, a band is taken as a parabola in each direction, which understates α and the polaron's mass where it flattens further out. Where it doesn't reach the phonons' energy, the parabola is fitted where it comes nearest to that, and is rough. In the coupling, a split-off band counts by its Boltzmann factor at 300 K, or is left out if it's over 0.04 eV away and flat in some direction. A polaron's mass is the conductivity mass times the factor that Feynman's whole solution gives for the ellipsoid that best fits its band."]}, "run_times": {"this_property": ["r²SCAN+rVV10 finite-difference Γ-point phonons with their ground state (8 atoms, 75 k-points): 4.0 min on 16 vCPUs (AMD EPYC).", "r²SCAN DFPT permittivity and Born charges with their ground state (8 atoms, 75 k-points, 288-point k-mesh for the field's response in a reduced basis): 7.4 min on 4 vCPUs (AMD EPYC).", "r²SCAN+rVV10 single point with band energies, 4 runs (8 atoms, 75 k-points): from 15 s (bands at 4 k-points) to 30 s (bands at 49 k-points) on 4 vCPUs (AMD EPYC), summing to 93 s.", "Together these used 1.7 vCPU-hours."]}}